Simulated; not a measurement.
{"formula": "Li2Tl2IrO6", "space_group": "C2/m", "property": "relaxed structure and formation energy", "method": {"name": "r²SCAN", "program": "our DFT code", "known_error": "On oxides and halides in our tests, it missed measured formation enthalpies by 0.07 eV per atom and volumes by 1% on average. Its competing phases and elements may have used any of our builds. Put on one zero, their energies agreed within 0.13 meV per atom in nine of ten, but about one magnetic run in fifty ended in another state."}, "notes": ["A learned potential took the relaxation's first steps, and DFT finished it. No distortion of lower symmetry was looked for, except any that an order of spins or orbitals brings, so the crystal may be unstable against one.", "The values with spin–orbit coupling rest on a further run, with no atom moved and the spins started along c. All the others leave it out. In our tests on six compounds, our DFT code and VASP differed by 0.01 eV per atom on average in the coupling's effect on the formation energy.", "The hull is built from a list of measured and predicted phases of these elements, in the same method. Most of those were relaxed by a learned potential and then loosely by DFT, which in a few left the potential's cell as it was.", "In our tests the cohesive energies of 22 transition metals missed by 0.4 eV per atom on average, and a compound carries its elements' errors in proportion.", "Without spin–orbit coupling, which lowers free atoms of Tl, Pb, Bi and Po, the cohesive energy is too high.", "The states at the Fermi level are averaged over about 0.1 eV.", "A label such as O1 counts that element's sites, in the structure's order.", "The formation energy is relative to bcc Li, hcp Tl, fcc Ir and O₂ molecules.", "Our list of phases has no other structure of this formula, so none was compared.", "Without a U, r²SCAN can turn an insulating oxide or halide with moments into a metal.", "The magnetic orders were compared without spin–orbit coupling, which is strong on Ir, and can change which is lowest.", "r²SCAN can give a metal moments that are too large, or that the real one lacks, and can choose the wrong order."], "caution": "Some of these results are doubtful; see the notes after them.", "values": {"formation_energy_eV_per_atom": -1.162, "energy_above_hull_meV_per_atom": 66, "cohesive_energy_eV_per_atom": 4.02, "band_gap_eV": 0.0, "states_at_fermi_level_per_eV_per_atom": 0.24, "unenhanced_sommerfeld_coefficient_mJ_per_K2_per_mol_of_atoms": 0.57, "density_g_per_cm3": 8.26, "volume_Å3_per_atom": 13.0, "magnetic_order": "ferromagnetic", "kind_of_order_is_decided_in_this_method": false, "net_moment_μB_per_formula_unit": 1.0, "formation_energy_with_spin_orbit_eV_per_atom": -1.149, "band_gap_with_spin_orbit_eV": 0.0, "states_at_fermi_level_with_spin_orbit_per_eV_per_atom": 0.26, "dimensions_of_bonding": 3, "is_polar": false, "nearest_neighbours_Å": {"Ir–O": 1.96, "Li–O": 2.0, "Tl–O": 2.34}, "neighbours": {"Li": "4 O (2 at 2.00 and 2 at 2.07 Å) [LiO₄, with angles of 87, 100, 106 and 168°]", "Tl": "6 O (2 at 2.34 and 4 at 2.37 Å) [TlO₆ octahedron, angles 70 to 102°]", "Ir": "6 O (2 at 1.96 and 4 at 1.97 Å) [IrO₆ octahedron, angles 85 to 95°]", "O1": "1 Ir at 1.96 Å, 2 Li at 2.07 Å and 2 Tl at 2.37 Å", "O2": "1 Ir at 1.97 Å, 1 Li at 2.00 Å and 2 Tl at 2.34 and 2.37 Å"}, "shortest_distances_of_other_pairs_Å": {"Li–Li": 2.49, "Li–Ir": 2.82, "Tl–Tl": 3.29, "Li–Tl": 3.31, "Tl–Ir": 3.34}, "lowest_mixture_of_other_formulas": [{"formula": "Li3IrO4", "space_group": "C2/m", "share_of_atoms": 0.485, "formation_energy_eV_per_atom": -1.658, "structure_is_from": "OQMD"}, {"formula": "Tl2O3", "space_group": "Ia-3", "share_of_atoms": 0.316, "formation_energy_eV_per_atom": -0.783, "structure_is_from": "the Materials Project"}, {"formula": "Tl8Ir8O25", "space_group": "R3m", "share_of_atoms": 0.155, "formation_energy_eV_per_atom": -0.93, "structure_is_by_analogy": true}, {"formula": "Tl4O3", "space_group": "P2_1/m", "share_of_atoms": 0.044, "formation_energy_eV_per_atom": -0.727, "structure_is_from": "the Materials Project"}], "energy_above_that_mixture_meV_per_atom": 66}, "structure": {"cell": {"a": 5.807, "b": 10.039, "c": 5.071, "beta": 104.67}, "sites": [["Li", "4g", 0, 0.1241, 0], ["Tl", "4h", 0, 0.3363, 0.5], ["Ir", "2c", 0, 0, 0.5], ["O", "4i", 0.2271, 0, 0.2725], ["O", "8j", 0.1856, 0.1445, 0.7187]], "relaxed_in": "r²SCAN", "before_relaxation": {"source": "a calculated one from the Alexandria database", "space_group": "C2/m", "cell": {"a": 5.906, "b": 10.207, "c": 5.172, "beta": 103.73}, "sites": [["Li", "4g", 0, 0.1225, 0], ["Tl", "4h", 0, 0.3361, 0.5], ["Ir", "2c", 0, 0, 0.5], ["O", "4i", 0.227, 0, 0.2736], ["O", "8j", 0.1814, 0.1428, 0.716]]}}, "notes_on_the_results": {"notes": ["Through its 4 O, Li shares edges with 1 Li and 2 Ir, and corners with 8 Tl. Through its 6 O, Tl shares edges with 3 Tl and 3 Ir, and corners with 8 Li. Through its 6 O, Ir shares edges with 4 Li and 6 Tl.", "The magnetic order is undecided, since the lowest states are too close to rank with confidence.", "Its Fermi level lies about 0.3 eV below a gap of about 0.3 eV, with 1 hole between them for every 11 atoms."]}, "run_times": {"relaxation_and_ground_state": ["The learned potential PET-MAD, first guess at the structure, which DFT may not use (11 atoms): 9 s on 4 vCPUs (AMD EPYC).", "Our DFT code, r²SCAN single point, 2 runs (11 atoms): 11 s (192 k-points, light settings) and 15 s (80 k-points, spin-polarised) on 4 vCPUs (Intel Xeon).", "Our DFT code, r²SCAN single point, 10 runs (spin-polarised): from 6 s (11 atoms, 192 k-points, light settings) to 16 s (11 atoms, 600 k-points) on 16 vCPUs, summing to 1.9 min.", "Our DFT code, r²SCAN relaxation (11 atoms, 270 k-points, spin-polarised, 6 steps): 16 s on 16 vCPUs (Intel Xeon).", "Our DFT code, r²SCAN single point with band energies, 2 runs (11 atoms, 600 k-points, spin-polarised): 13 s (bands at 438 k-points) and 26 s (bands at 17 k-points) on 16 vCPUs.", "Our DFT code, r²SCAN single point with density of states (11 atoms, 150 k-points, 1,200-point k-mesh for the density of states, spin-polarised): 21 s on 16 vCPUs (Intel Xeon).", "Our DFT code, r²SCAN+SOC single point with density of states (11 atoms, 150 k-points, 1,200-point k-mesh for the density of states): 47 s on 16 vCPUs (Intel Xeon).", "Together these used 66 vCPU-minutes."]}}